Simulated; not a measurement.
{"formula": "Ti2RhSn", "space_group": "P4/mmm", "property": "plasma frequency and Fermi velocity", "method": {"name": "r²SCAN", "program": "The DFT code and BoltzTraP2 26.3.1", "known_error": "In our tests on 28 metals, its plasma frequencies missed the measured ones by 13% in the median and were mostly too high, most of all in the magnets Fe and FeSn, at 1.7 and 2.6 times the measured."}, "notes": ["BoltzTraP2 interpolated the bands from 369 irreducible k-points. The sums over the Fermi surface are at 300 K, without spin–orbit coupling. The plasma frequency is Drude's, unscreened. All electrons are taken to have one mean free path λ, which isn't calculated. Correlations that make electrons heavier are left out.", "These are the figures of the magnetic order that is given, and can change much with that order.", "The remaining notes are on the crystal's structure and ground state.", "r²SCAN can give a metal moments that are too large, or that the real one lacks, and can choose the wrong order."], "structure": {"cell": {"a": 4.004, "c": 4.175}, "sites": [["Ti", "2e", 0, 0.5, 0.5], ["Rh", "1a", 0, 0, 0], ["Sn", "1c", 0.5, 0.5, 0]], "relaxed_in": "r²SCAN", "starting_structure": "a calculated one from the Alexandria database"}, "values": {"plasma_frequency_eV": 3.74, "rms_fermi_velocity_1e5_m_per_s": 3.95, "resistivity_times_mean_free_path_1e-16_ohm_m2": 14.4, "lowest_plasma_frequency_eV": 2.44, "highest_plasma_frequency_eV": 4.25, "resistivity_times_mean_free_path_along_best_axis_1e-16_ohm_m2": 11.4, "resistivity_times_mean_free_path_along_worst_axis_1e-16_ohm_m2": 30.8}, "ground_state": {"method": "r²SCAN", "program": "dft", "energy_above_hull_meV_per_atom": 81, "magnetic_order": "antiferromagnetic"}, "notes_on_the_results": {"notes": ["The plasma frequency is 4.25 eV in the ab plane and 2.44 along c, with a root mean square of 3.74. On their own k-mesh, these sums have 0.57 states per eV and atom at the Fermi level.", "The resistivity times λ is 11.4 × 10⁻¹⁶ Ω m² in the ab plane and 30.8 along c, with a harmonic mean of 14.4."]}, "run_times": {"this_property": ["r²SCAN single point with band energies, 5 runs (8 atoms, 1,728 k-points, spin-polarised): from 26 s (bands at 160 k-points) to 54 s (bands at 369 k-points) on 16 vCPUs, summing to 3.3 min.", "BoltzTraP2, band interpolation and Boltzmann transport, 3 runs (8 atoms, 18 bands): from 4 s (65 irreducible k-points) to 6 s (369 irreducible k-points) on 4 vCPUs (AMD EPYC), summing to 16 s.", "Together these used 54 vCPU-minutes."]}}